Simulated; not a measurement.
{"series": "Al0.67Sc0.33N with 4 X on cation sites, in a cell of 48 formula units, as a film at 0% strain", "what_changes": "the element X", "about": "These values are gathered from the members' own records, and the series may have further members that aren't given here. A pair of members is compared in the methods that have both. The methods disagree on it if two put it in opposite orders, each by more than any stated margin, and it's otherwise too close to tell if one is within that margin. Signs are counted likewise. A percentage is null where the mean size is within the margin. Agreement between methods doesn't show that they're right.", "quantities": [{"quantity": "the wurtzite phase's gap, in eV", "methods_and_checks": ["DFT, from structures that the learned potential PET-MAD proposed. Each semilocal functional has its own relaxations, and any other method is a single point on those of r²SCAN+rVV10. A film is a bulk cell, strained from its own composition's stress-free wurtzite phase. The gap counts a defect's level. The nearest checks against measurements follow. The HSE06 gap, against AlScN, AlBN, AlYN and ZnMgO films: 12% off on 13 values (mark 10%); the changes are 39% off; 7 of 8 go the right way. This missed our marks."], "members": [{"member": "B", "r²SCAN+rVV10": 2.78, "r²SCAN": 2.79, "PBEsol": 2.35, "LDA": 2.32, "HSE06": 3.64}, {"member": "Y", "r²SCAN+rVV10": 3.49, "r²SCAN": 3.52, "PBEsol": 3.06, "LDA": 3.04, "HSE06": 4.33}, {"member": "La", "r²SCAN+rVV10": 2.98, "r²SCAN": 3.0, "PBEsol": 2.53, "LDA": 2.55, "HSE06": 3.81}, {"member": "Ga", "r²SCAN+rVV10": 3.71, "r²SCAN": 3.76, "PBEsol": 3.22, "LDA": 3.17, "HSE06": 4.58}], "agreement": {"margin": 0.03, "all methods": {"on_each_member's_sign": {"agree": 4, "disagree": 0}, "on_each_pair's_order": {"agree": 6, "disagree": 0}}, "r²SCAN against r²SCAN+rVV10": {"on_each_member's_sign": {"agree": 4, "disagree": 0}, "on_each_pair's_order": {"agree": 6, "disagree": 0}, "mean_difference": 0.0275, "mean_absolute_difference_as_percent_of_the_mean_size": 0.8, "mean_absolute_difference_in_changes_between_members_as_percent_of_their_mean_size": 3.9}, "PBEsol against r²SCAN+rVV10": {"on_each_member's_sign": {"agree": 4, "disagree": 0}, "on_each_pair's_order": {"agree": 6, "disagree": 0}, "mean_difference": -0.45, "mean_absolute_difference_as_percent_of_the_mean_size": 13.9, "mean_absolute_difference_in_changes_between_members_as_percent_of_their_mean_size": 6.1}, "LDA against r²SCAN+rVV10": {"on_each_member's_sign": {"agree": 4, "disagree": 0}, "on_each_pair's_order": {"agree": 6, "disagree": 0}, "mean_difference": -0.47, "mean_absolute_difference_as_percent_of_the_mean_size": 14.5, "mean_absolute_difference_in_changes_between_members_as_percent_of_their_mean_size": 10.3}, "HSE06 against r²SCAN+rVV10": {"on_each_member's_sign": {"agree": 4, "disagree": 0}, "on_each_pair's_order": {"agree": 6, "disagree": 0}, "mean_difference": 0.85, "mean_absolute_difference_as_percent_of_the_mean_size": 26.2, "mean_absolute_difference_in_changes_between_members_as_percent_of_their_mean_size": 4.2}}}, {"quantity": "the barrier to uniform reversal by the layered hexagonal structure, in meV per formula unit", "methods_and_checks": ["DFT, from structures that the learned potential PET-MAD proposed. Each semilocal functional has its own relaxations, and any other method is a single point on those of r²SCAN+rVV10. A film is a bulk cell, strained from its own composition's stress-free wurtzite phase. A barrier is its top over the starting state, so it leaves out the larger climb from any lower structure on the way. Barriers have no measured values. The nearest checks against measurements follow, for r²SCAN+rVV10. The steepest slope of a uniform reversal's energy against its polarisation, in stress-free cells, against alloy films' coercive fields: 4.0 times as large on 9 values (mark 50%). This missed our marks. In clamped AlScN it's 6 times. Films switch by nuclei and moving walls. That slope's relative changes, against those of coercive fields: the changes are 39% off; 12 of 14 go the right way. This met our marks."], "members": [{"member": "B", "r²SCAN+rVV10": 203.1, "r²SCAN": 213.2, "PBEsol": 162.5, "LDA": 156.2, "HSE06": 204.4}, {"member": "Y", "r²SCAN+rVV10": 223.3, "r²SCAN": 234.4, "PBEsol": 179.3, "LDA": 173.5, "HSE06": 220.3}, {"member": "La", "r²SCAN+rVV10": 307.3, "r²SCAN": 312.2, "PBEsol": 263.5, "LDA": 267.4, "HSE06": 303.0}, {"member": "Ga", "r²SCAN+rVV10": 244.8, "r²SCAN": 256.0, "PBEsol": 205.7, "LDA": 198.8, "HSE06": 245.2}], "agreement": {"margin": 2.0, "all methods": {"on_each_member's_sign": {"agree": 4, "disagree": 0}, "on_each_pair's_order": {"agree": 6, "disagree": 0}}, "r²SCAN against r²SCAN+rVV10": {"on_each_member's_sign": {"agree": 4, "disagree": 0}, "on_each_pair's_order": {"agree": 6, "disagree": 0}, "mean_difference": 9.32, "mean_absolute_difference_as_percent_of_the_mean_size": 3.8, "mean_absolute_difference_in_changes_between_members_as_percent_of_their_mean_size": 6.0}, "PBEsol against r²SCAN+rVV10": {"on_each_member's_sign": {"agree": 4, "disagree": 0}, "on_each_pair's_order": {"agree": 6, "disagree": 0}, "mean_difference": -41.9, "mean_absolute_difference_as_percent_of_the_mean_size": 17.1, "mean_absolute_difference_in_changes_between_members_as_percent_of_their_mean_size": 5.4}, "LDA against r²SCAN+rVV10": {"on_each_member's_sign": {"agree": 4, "disagree": 0}, "on_each_pair's_order": {"agree": 6, "disagree": 0}, "mean_difference": -45.7, "mean_absolute_difference_as_percent_of_the_mean_size": 18.7, "mean_absolute_difference_in_changes_between_members_as_percent_of_their_mean_size": 9.2}, "HSE06 against r²SCAN+rVV10": {"on_each_member's_sign": {"agree": 4, "disagree": 0}, "on_each_pair's_order": {"agree": 6, "disagree": 0}, "mean_difference": -1.4, "mean_absolute_difference_as_percent_of_the_mean_size": 0.9, "mean_absolute_difference_in_changes_between_members_as_percent_of_their_mean_size": 6.0}}}, {"quantity": "the barrier on the lowest free path found, in meV per formula unit", "methods_and_checks": ["DFT, from structures that the learned potential PET-MAD proposed. Each semilocal functional has its own relaxations, and any other method is a single point on those of r²SCAN+rVV10. A film is a bulk cell, strained from its own composition's stress-free wurtzite phase. A barrier is its top over the starting state, so it leaves out the larger climb from any lower structure on the way. On a free path the rows of atoms needn't reverse in step, so its barrier depends on the cell's size. The main method is r²SCAN+rVV10. The other methods have only the saddle that is highest in the main one. Barriers have no measured values. The nearest checks against measurements follow, for r²SCAN+rVV10. The steepest slope of a uniform reversal's energy against its polarisation, in stress-free cells, against alloy films' coercive fields: 4.0 times as large on 9 values (mark 50%). This missed our marks. In clamped AlScN it's 6 times. Films switch by nuclei and moving walls. That slope's relative changes, against those of coercive fields: the changes are 39% off; 12 of 14 go the right way. This met our marks."], "members": [{"member": "B", "r²SCAN+rVV10": 52.2, "r²SCAN": 49.8, "PBEsol": 49.1, "LDA": 50.8, "HSE06": 48.4}, {"member": "Y", "r²SCAN+rVV10": 67.6, "r²SCAN": 65.4, "PBEsol": 61.6, "LDA": 63.6, "HSE06": 63.0}, {"member": "La", "r²SCAN+rVV10": 60.3, "r²SCAN": 57.0, "PBEsol": 58.2, "LDA": 61.0, "HSE06": 56.1}, {"member": "Ga", "r²SCAN+rVV10": 67.6, "r²SCAN": 64.9, "PBEsol": 65.0, "LDA": 66.5, "HSE06": 63.9}], "agreement": {"margin": 2.0, "all methods": {"on_each_member's_sign": {"agree": 4, "disagree": 0}, "on_each_pair's_order": {"agree": 5, "disagree": 0, "too_close_to_tell": 1}}, "r²SCAN against r²SCAN+rVV10": {"on_each_member's_sign": {"agree": 4, "disagree": 0}, "on_each_pair's_order": {"agree": 5, "disagree": 0, "too_close_to_tell": 1}, "mean_difference": -2.65, "mean_absolute_difference_as_percent_of_the_mean_size": 4.3, "mean_absolute_difference_in_changes_between_members_as_percent_of_their_mean_size": 6.7}, "PBEsol against r²SCAN+rVV10": {"on_each_member's_sign": {"agree": 4, "disagree": 0}, "on_each_pair's_order": {"agree": 5, "disagree": 0, "too_close_to_tell": 1}, "mean_difference": -3.45, "mean_absolute_difference_as_percent_of_the_mean_size": 5.6, "mean_absolute_difference_in_changes_between_members_as_percent_of_their_mean_size": 22.8}, "LDA against r²SCAN+rVV10": {"on_each_member's_sign": {"agree": 4, "disagree": 0}, "on_each_pair's_order": {"agree": 5, "disagree": 0, "too_close_to_tell": 1}, "mean_difference": -1.45, "mean_absolute_difference_as_percent_of_the_mean_size": 2.9, "mean_absolute_difference_in_changes_between_members_as_percent_of_their_mean_size": 26.9}, "HSE06 against r²SCAN+rVV10": {"on_each_member's_sign": {"agree": 4, "disagree": 0}, "on_each_pair's_order": {"agree": 5, "disagree": 0, "too_close_to_tell": 1}, "mean_difference": -4.07, "mean_absolute_difference_as_percent_of_the_mean_size": 6.6, "mean_absolute_difference_in_changes_between_members_as_percent_of_their_mean_size": 5.8}}}, {"quantity": "the polarisation that reverses by the layered hexagonal structure, in μC/cm²", "methods_and_checks": ["DFT, from structures that the learned potential PET-MAD proposed. Each semilocal functional has its own relaxations, and any other method is a single point on those of r²SCAN+rVV10. A film is a bulk cell, strained from its own composition's stress-free wurtzite phase. The nearest checks against measurements follow, for r²SCAN+rVV10. The polarisation, against the remanent one of AlScN, AlBN, AlYN, AlGdN, GaScN and ZnMgO films: 7% off on 15 values (mark 10%); the changes are 37% off; 6 of 6 go the right way. This met our marks."], "members": [{"member": "B", "r²SCAN+rVV10": 98.1, "r²SCAN": 99.1, "PBEsol": 95.5, "LDA": 95.4}, {"member": "Y", "r²SCAN+rVV10": 101.5, "r²SCAN": 102.5, "PBEsol": 98.9, "LDA": 98.7}, {"member": "La", "r²SCAN+rVV10": 104.4, "r²SCAN": 104.8, "PBEsol": 102.6, "LDA": 103.3}, {"member": "Ga", "r²SCAN+rVV10": 111.5, "r²SCAN": 112.2, "PBEsol": 110.0, "LDA": 110.4}], "agreement": {"margin": 0.3, "all methods": {"on_each_member's_sign": {"agree": 4, "disagree": 0}, "on_each_pair's_order": {"agree": 6, "disagree": 0}}, "r²SCAN against r²SCAN+rVV10": {"on_each_member's_sign": {"agree": 4, "disagree": 0}, "on_each_pair's_order": {"agree": 6, "disagree": 0}, "mean_difference": 0.775, "mean_absolute_difference_as_percent_of_the_mean_size": 0.7, "mean_absolute_difference_in_changes_between_members_as_percent_of_their_mean_size": 4.9}, "PBEsol against r²SCAN+rVV10": {"on_each_member's_sign": {"agree": 4, "disagree": 0}, "on_each_pair's_order": {"agree": 6, "disagree": 0}, "mean_difference": -2.12, "mean_absolute_difference_as_percent_of_the_mean_size": 2.0, "mean_absolute_difference_in_changes_between_members_as_percent_of_their_mean_size": 9.5}, "LDA against r²SCAN+rVV10": {"on_each_member's_sign": {"agree": 4, "disagree": 0}, "on_each_pair's_order": {"agree": 6, "disagree": 0}, "mean_difference": -1.92, "mean_absolute_difference_as_percent_of_the_mean_size": 1.9, "mean_absolute_difference_in_changes_between_members_as_percent_of_their_mean_size": 15.5}}}]}